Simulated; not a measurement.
{"formula": "BaLaMg17", "space_group": "R3m", "property": "Bader charges", "method": {"name": "r²SCAN, with Bader's analysis of the density", "program": "our DFT code", "known_error": "In our tests on over 100 crystals, our DFT code's and VASP's mean charges of an element differed by 0.01 e in the median, and by about 0.3 e at most, in perchlorates, where our DFT code's match a calculation with all the electrons."}, "notes": ["A Bader charge is not an oxidation state: in a salt it's usually smaller, and in an alloy it also counts how the atoms share the space.", "Our own script averages the atoms' charges, and gives any maximum of the density on a bond between two like atoms of a non-metal or metalloid to those atoms.", "Electrons between the atoms, as in an electride, count as an atom's unless the density has a maximum there."], "caution": "Some of these results are doubtful; see the notes after them.", "values": {"mean_charges_e": {"Ba": 1.03, "La": 1.15, "Mg": null}, "mean_basin_volumes_Å3": {"Ba": 31.6, "La": 31.5, "Mg": 22.1}, "electrons_outside_the_atoms_per_formula_unit": null}, "structure": {"cell": {"a": 10.468, "c": 15.395}, "sites": [["Ba", "3a", 0, 0, 0.0008], ["La", "3a", 0, 0, 0.3303], ["Mg", "3a", 0, 0, 0.563], ["Mg", "3a", 0, 0, 0.7592], ["Mg", "9b", 0.1658, 0.8342, 0.4955], ["Mg", "9b", 0.1673, 0.8327, 0.1495], ["Mg", "9b", 0.1702, 0.8298, 0.844], ["Mg", "18c", 0.0392, 0.3702, 0.3296]], "relaxed_in": "r²SCAN", "starting_structure": "a calculated one from the Alexandria database"}, "ground_state": {"method": "r²SCAN", "program": "our DFT code", "energy_above_hull_meV_per_atom": 3, "magnetic_order": "none"}, "notes_on_the_results": {"notes": ["The density has maxima away from the nuclei, whose 4.66 electrons per formula unit belong to no atom.", "Some are so faint that a small change of the density could remove them. Mg has +0.15 e with them and about −0.13 without, so its charge is not settled.", "The basins leave out 10% of the cell, where the density is under 0.001 electrons per bohr³ or belongs to no atom."]}, "run_times": {"this_property": ["Our DFT code, r²SCAN single point with Bader charges (19 atoms, 200 k-points): 46 s on 16 vCPUs (AMD EPYC)."]}}